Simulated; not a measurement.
{"formula": "Y2IrAs", "space_group": "Amm2", "property": "orbital make-up of the electronic states", "method": {"name": "r²SCAN, with Löwdin's projections of the states", "program": "our DFT code", "known_error": "In our tests on 61 crystals, our DFT code and VASP agreed within 0.05 eV on a centre and 1 point on a share nine times in ten, but another choice of orbitals often changes a share by 10 to 60% of itself, and typically moves a centre by 0.1 eV, or by 0.3 for an early metal's d and 0.7 for a metal's p."}, "notes": ["Our DFT code projects the states on free atoms' orbitals, made orthogonal by Löwdin's method, and our own script averages over energy, so counts and shares are approximate.", "A shell's centre is the mean energy of the middle 80% of its filled states, over all its element's atoms, and its marks are the means around their 10% and 90% points. Its count includes its share of the bonds, so a formally empty shell has one too.", "Energies are from the Fermi level, and states are counted down to −12 eV, or −17 for Y 4d, As 4s and As 4p. A shell may have gaps between its marks, so its centre is a mean and needn't be a level. Weight in a distant band can pull a mark far out, and the centre too.", "Densities of states are of both spins, and are converged to about 5%, except beside narrow peaks and in dips. Those at the Fermi level are averaged over about 0.1 eV, so beside a steep edge they take in its tail.", "The rest of the states lies in shells that aren't named, such as most elements' outer s, or in no orbital, as between the atoms. Most metals' empty p shells aren't projected on, so their neighbours' counts and shares take in part of that weight.", "The d shell of Y is wide enough to take in part of the neighbours' states, so its weight in the filled states and at the Fermi level can be too high.", "These states are calculated without spin–orbit coupling, which would split Ir 5d."], "structure": {"cell": {"a": 4.247, "b": 3.869, "c": 10.686}, "sites": [["Y", "2a", 0, 0, 0], ["Y", "2b", 0.5, 0, 0.2789], ["Ir", "2a", 0, 0, 0.7316], ["As", "2b", 0.5, 0, 0.5598]], "relaxed_in": "r²SCAN", "starting_structure": "a calculated one from the Alexandria database"}, "values": {"filled_shells": {"Y 4d": {"electrons_per_atom": 2.0, "centre_eV": -2.3, "lower_mark_eV": -6.2, "upper_mark_eV": -0.5}, "Ir 5d": {"electrons_per_atom": 8.2, "centre_eV": -1.99, "lower_mark_eV": -3.4, "upper_mark_eV": -0.7}, "As 4s": {"electrons_per_atom": 1.5, "centre_eV": -11.07, "lower_mark_eV": -11.4, "upper_mark_eV": -8.8}, "As 4p": {"electrons_per_atom": 3.9, "centre_eV": -3.05, "lower_mark_eV": -4.7, "upper_mark_eV": -0.7}}, "states_at_the_fermi_level_per_eV_per_atom": 0.26, "mean_states_per_eV_per_atom_in_ranges_from_the_fermi_level": {"−1.5 to 0 eV": 0.9, "−0.3 to 0 eV": 0.58, "0 to 0.3 eV": 0.15, "0 to 1.5 eV": 0.31}, "shares_at_the_fermi_level_percent": {"Ir 5d": 32, "Y 4d": 30, "As 4p": 20, "As 4s": 1, "the rest": 17}, "states_at_the_fermi_level_per_eV_per_atom_of_its_element": {"Y 4d": 0.15, "Ir 5d": 0.33, "As 4s": 0.01, "As 4p": 0.21}}, "ground_state": {"method": "r²SCAN", "program": "our DFT code", "energy_above_hull_meV_per_atom": 115, "magnetic_order": "none"}, "notes_on_the_results": {"notes": ["Within 1.5 eV of the Fermi level the density of states, per eV and atom and averaged over about 0.1 eV, is highest (1.35) at −1.10 eV. It stays above half of that from −2.88 to −0.18 eV, which reaches beyond those 1.5 eV. Within 1.5 eV of the Fermi level it is lowest (0.15) at +0.20 eV.", "The remaining notes are on the crystal's structure and ground state.", "Spin–orbit coupling takes the ground state's density of states at the Fermi level from 0.26 to 0.32 per eV per atom."]}, "run_times": {"this_property": ["Our DFT code, r²SCAN single point with density of states (4 atoms, 900 k-points, 5,184-point k-mesh for the density of states): 35 s on 16 vCPUs (Intel Xeon)."]}}